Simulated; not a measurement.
{"formula": "Ti3CoPd2", "space_group": "P4/mmm", "property": "electric field gradients and quadrupole couplings", "method": {"name": "r²SCAN", "program": "our DFT code", "known_error": "In our tests on 74 crystals, none a known magnet or with a U, 83 quadrupole couplings lay typically 10% from the measured ones, but small ones can be far off, and in four salts with nearly degenerate d orbitals Fe's Mössbauer splittings were mostly 1.6 to 3 times too large."}, "notes": ["The gradients are for atoms at rest. Vzz is the tensor's principal value of largest size. A coupling is the size of eQVzz/h, for the isotope's tabulated quadrupole moment Q (Stone, IAEA, INDC(NDS)-0833, 2021). A site's number counts its element's sites in the structure's order.", "The gradient at Pd is what is left of large parts that cancel. In our repeats of gradients over 0.3 × 10²¹ V/m² that passed our other checks, our DFT code's and VASP's sizes differed by over a quarter at 3 of 36 sites of Pd and 12 of 55 of Pt.", "The gradients are those of the magnetic state, whose order, uneven filling of the orbitals or slight distortion can give a site a gradient or an asymmetry that the structure's symmetry forbids. Where it makes a site's atoms differ, the largest is given. An NQR line leaves out the hyperfine field of that order, which would split it.", "The remaining notes are on the crystal's structure and ground state.", "r²SCAN puts the magnetic metals Cr, Fe and Co too low in energy beside many of their compounds, so one that has been made can seem unstable, most of all where that element is among its competing phases.", "r²SCAN can give a metal moments that are too large, or that the real one lacks, and can choose the wrong order."], "caution": "Some of these results are doubtful; see the notes after them.", "structure": {"cell": {"a": 2.949, "c": 10.263}, "sites": [["Ti", "1a", 0, 0, 0], ["Ti", "2g", 0, 0, 0.3533], ["Co", "1d", 0.5, 0.5, 0.5], ["Pd", "2h", 0.5, 0.5, 0.1857]], "relaxed_in": "r²SCAN", "starting_structure": "a calculated one from the Alexandria database"}, "values": {"sites": {"Ti1": {"Vzz_1e21_V_per_m2": 0.18, "asymmetry": 0.0, "isotope": "49Ti", "quadrupole_coupling_size_MHz": 1.05, "highest_NQR_line_MHz": 0.224}, "Ti2": {"Vzz_1e21_V_per_m2": 0.59, "asymmetry": 0.0, "isotope": "49Ti", "quadrupole_coupling_size_MHz": 3.5, "highest_NQR_line_MHz": 0.751}, "Co": {"Vzz_1e21_V_per_m2": 0.42, "asymmetry": 0.0, "Vzz_axis": "along c", "isotope": "59Co", "quadrupole_coupling_size_MHz": 4.27, "highest_NQR_line_MHz": 0.916}, "Pd": {"Vzz_1e21_V_per_m2": -2.89, "asymmetry": 0.0, "isotope": "105Pd", "quadrupole_coupling_size_MHz": 46.2, "highest_NQR_line_MHz": 13.9}}}, "ground_state": {"method": "r²SCAN", "program": "our DFT code", "energy_above_hull_meV_per_atom": 29, "magnetic_order": "ferromagnetic", "kind_of_order_is_decided_in_this_method": false}, "notes_on_the_results": {"notes": ["By Löwdin's projections, Co's d orbitals hold 7.77 electrons, and dxy + dx²−y² − (dxz + dyz)/2 − dz² is −0.05, with z along the axis of Vzz. These counts move charge from anions to cations, so they compare only between sites with like neighbours, and to about 0.03 electron. A positive imbalance makes Vzz more positive, but uneven p orbitals, which aren't counted, often outweigh it.", "At Ti1, Ti2 and Pd, a coarser mesh of k-points may change the gradient by up to a quarter, or by 0.04 × 10²¹ V/m² where it is small.", "The remaining notes are on the crystal's structure and ground state.", "The magnetic order is undecided, since the lowest states are too close to rank with confidence."]}, "run_times": {"this_property": ["Our DFT code, r²SCAN single point with electric field gradients, 2 runs (6 atoms, spin-polarised): 32 s (2,048 k-points) and 55 s (4,410 k-points) on 16 vCPUs (AMD EPYC).", "Our DFT code, r²SCAN single point (6 atoms, 1,152 k-points, spin-polarised): 76 s on 4 vCPUs (AMD EPYC).", "Together these used 28 vCPU-minutes."]}}